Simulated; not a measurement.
{"formula": "Hf3Rh2Si3", "space_group": "Cmcm", "property": "relaxed structure and formation energy", "method": {"name": "r²SCAN", "program": "dft", "known_error": "On alloys and other crystals with few anions or none in our tests, it missed measured formation enthalpies by 0.05 eV per atom and volumes by 1.5% on average. Its competing phases and elements may have used any of our builds. Put on one zero, their energies agreed within 0.13 meV per atom in nine of ten, but about one magnetic run in fifty ended in another state."}, "notes": ["A learned potential took the relaxation's first steps, and DFT finished it. No distortion of lower symmetry was looked for, except any that an order of spins or orbitals brings, so the crystal may be unstable against one.", "The values with spin–orbit coupling rest on a further run, with no atom moved. All the others leave it out.", "The hull is built from a list of measured and predicted phases of these elements, in the same method. Most of those were relaxed by a learned potential and then loosely by DFT, which in a few left the potential's cell as it was.", "In our tests the cohesive energies of 22 transition metals missed by 0.4 eV per atom on average, and a compound carries its elements' errors in proportion.", "The states at the Fermi level are averaged over about 0.1 eV.", "A label such as Hf1 counts that element's sites, in the structure's order.", "The formation energy is relative to hcp Hf, fcc Rh and diamond Si.", "Our list of phases has no other structure of this formula, so none was compared."], "structure": {"cell": {"a": 3.89, "b": 10.271, "c": 12.905}, "sites": [["Hf", "4c", 0, 0.1386, 0.25], ["Hf", "8f", 0, 0.4295, 0.1188], ["Rh", "8f", 0, 0.2783, 0.583], ["Si", "4c", 0, 0.842, 0.25], ["Si", "8f", 0, 0.1022, 0.042]], "relaxed_in": "r²SCAN", "before_relaxation": {"source": "a guess, made by putting other elements into another crystal's structure, and relaxing or resizing it with learned potentials", "space_group": "Cmcm", "cell": {"a": 3.916, "b": 10.202, "c": 12.877}, "sites": [["Hf", "4c", 0, 0.1376, 0.25], ["Hf", "8f", 0, 0.4313, 0.1212], ["Rh", "8f", 0, 0.2789, 0.5843], ["Si", "4c", 0, 0.8429, 0.25], ["Si", "8f", 0, 0.1043, 0.0404]]}}, "values": {"formation_energy_eV_per_atom": -1.041, "energy_above_hull_meV_per_atom": 14, "cohesive_energy_eV_per_atom": 6.54, "band_gap_eV": 0.0, "states_at_fermi_level_per_eV_per_atom": 0.55, "unenhanced_sommerfeld_coefficient_mJ_per_K2_per_mol_of_atoms": 1.29, "density_g_per_cm3": 10.63, "volume_Å3_per_atom": 16.11, "magnetic_order": "none", "formation_energy_with_spin_orbit_eV_per_atom": -1.041, "band_gap_with_spin_orbit_eV": 0.0, "states_at_fermi_level_with_spin_orbit_per_eV_per_atom": 0.54, "dimensions_of_bonding": 3, "is_polar": false, "nearest_neighbours_Å": {"Rh–Si": 2.36, "Hf–Si": 2.71}, "neighbours": {"Hf1": "5 Si (2 at 2.71, 2 at 2.85 and 1 at 3.05 Å), 4 Rh at 3.03 Å and 6 Hf (4 at 3.36 and 2 at 3.43 Å)", "Hf2": "6 Si (2 at 2.73, 2 at 2.81 and 2 at 2.86 Å), 4 Rh (2 at 2.92, 1 at 3.03 and 1 at 3.04 Å) and 5 Hf (2 at 3.36, 2 at 3.39 and 1 at 3.43 Å)", "Rh": "4 Si (2 at 2.36, 1 at 2.42 and 1 at 2.48 Å), 6 Hf (2 at 2.92, 3 at 3.03 and 1 at 3.04 Å) and 2 Rh at 2.95 Å", "Si1": "2 Rh at 2.48 Å and 7 Hf (4 at 2.73, 2 at 2.85 and 1 at 3.05 Å)", "Si2": "3 Rh (2 at 2.36 and 1 at 2.42 Å), 1 Si at 2.36 Å and 5 Hf (1 at 2.71, 2 at 2.81 and 2 at 2.86 Å)"}, "lowest_mixture_of_other_formulas": [{"formula": "HfRhSi", "space_group": "Pnma", "share_of_atoms": 0.75, "formation_energy_eV_per_atom": -1.12, "structure_is_from": "the Materials Project"}, {"formula": "HfSi", "space_group": "Pnma", "share_of_atoms": 0.25, "formation_energy_eV_per_atom": -0.857, "structure_is_from": "the Materials Project"}], "energy_above_that_mixture_meV_per_atom": 14}, "notes_on_the_results": {"notes": ["The relaxed crystal is itself among the listed phases, one built by analogy with a form of Hf₃Co₂Si₃.", "No lower state came from starting with parallel or opposed spins."]}, "run_times": {"relaxation_and_ground_state": ["The learned potential PET-MAD, first guess at the structure, which DFT may not use (16 atoms): 10 s on 4 vCPUs (AMD EPYC).", "r²SCAN single point, 2 runs (16 atoms): 32 s (180 k-points, light settings) and 38 s (40 k-points, spin-polarised) on 4 vCPUs (Intel Xeon).", "r²SCAN single point, 9 runs: from 15 s (16 atoms, 180 k-points, spin-polarised, light settings) to 95 s (32 atoms, 90 k-points, spin-polarised, light settings) on 16 vCPUs (Intel Xeon), summing to 4.7 min.", "r²SCAN relaxation (16 atoms, 180 k-points, 6 steps): 24 s on 16 vCPUs (Intel Xeon).", "r²SCAN single point with band energies (16 atoms, 160 k-points, bands at 198 k-points): 43 s on 16 vCPUs (Intel Xeon).", "r²SCAN single point with density of states (16 atoms, 96 k-points, 768-point k-mesh for the density of states): 13 s on 16 vCPUs (AMD EPYC).", "r²SCAN+SOC single point with density of states (16 atoms, 96 k-points, 768-point k-mesh for the density of states): 42 s on 16 vCPUs (AMD EPYC).", "Together these used 1.9 vCPU-hours."]}}